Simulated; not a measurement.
{"formula": "Eu2Ge2Se5", "space_group": "P2_1/c", "property": "magnetic ground state among collinear orders", "method": {"name": "r²SCAN+rVV10", "program": "dft", "known_error": "On compounds whose moments are Eu's in our tests, it told rightly whether a magnet has a net moment or is an antiferromagnet in 40 of 65, gave a net moment to 25 of the 51 antiferromagnets, and gave moments to all 6 that have no magnetic order. Its competing phases and elements may have used any of our builds. Put on one zero, their energies agreed within 0.13 meV per atom in nine of ten, but about one magnetic run in fifty ended in another state."}, "notes": ["The moments are spins alone, and a site's is that within a sphere whose radius is about 0.4 of its atom's shortest bond.", "A label such as Eu1 counts that element's sites, in the structure's order.", "r²SCAN can make the volume of a compound of divalent Eu 5% too small.", "r²SCAN puts europium's filled 4f states too high, so the real gap may be much wider than r²SCAN's."], "caution": "Some of these results are doubtful; see the notes after them.", "structure": {"cell": {"a": 8.35, "b": 12.211, "c": 11.892, "beta": 130.62}, "sites": [["Eu", "4e", 0.0153, 0.1625, 0.4746], ["Eu", "4e", 0.4688, 0.6951, 0.5199], ["Ge", "4e", 0.1555, 0.0491, 0.1676], ["Ge", "4e", 0.4861, 0.0202, 0.6865], ["Se", "4e", 0.0589, 0.2058, 0.2249], ["Se", "4e", 0.1024, 0.0945, 0.944], ["Se", "4e", 0.2524, 0.5614, 0.9538], ["Se", "4e", 0.3137, 0.5072, 0.2824], ["Se", "4e", 0.4799, 0.7154, 0.789]], "relaxed_in": "r²SCAN+rVV10", "starting_structure": "a measured one from the Crystallography Open Database"}, "values": {"magnetic_order": "antiferromagnetic", "kind_of_order_is_decided_in_this_method": false, "net_moment_μB_per_formula_unit": 0.0, "site_moments_μB": {"Eu1": [6.85, -6.85], "Eu2": [6.85, -6.85]}, "list_of_orders": [{"order": "the ground state's order (spins opposed in none of the Eu1–Eu2 pairs at 4.44 Å, all at 4.49 Å, half at 4.60 Å, all at 6.08 Å, all of the Eu2–Eu2 pairs at 6.10 Å and all of the Eu1–Eu1 pairs at 6.32 Å)", "energy_meV_per_magnetic_atom": -2.4}, {"order": "spins opposed in half of the Eu1–Eu2 pairs at 4.44 Å, half at 4.49 Å, half at 4.60 Å, half at 6.08 Å, all of the Eu2–Eu2 pairs at 6.10 Å and all of the Eu1–Eu1 pairs at 6.32 Å", "energy_meV_per_magnetic_atom": -2.0}, {"order": "spins opposed in all of the Eu1–Eu2 pairs at 4.44 Å, none at 4.49 Å, half at 4.60 Å, none at 6.08 Å, all of the Eu2–Eu2 pairs at 6.10 Å and all of the Eu1–Eu1 pairs at 6.32 Å", "energy_meV_per_magnetic_atom": -1.8}, {"order": "parallel spins", "energy_meV_per_magnetic_atom": 0}]}, "ground_state": {"method": "r²SCAN+rVV10", "program": "dft", "energy_above_hull_meV_per_atom": 0}, "notes_on_the_results": {"notes": ["By their coarse meshes of k-points, the list's energies can be several meV off.", "Learned potentials relaxed some other structures of this formula and put them higher, and DFT didn't calculate them, so one may still be lower.", "The magnetic order is undecided, since the lowest states are too close to rank with confidence. One of them has a net moment of 3.5 μB per formula unit, and the values are for another. Spins are parallel out to 4.44 Å, and opposed in all of the Eu1–Eu2 pairs at 4.49 Å and in half at 4.60 Å. The spins form alternating (001) layers, 4.5 Å apart. The pairs that Se bridges at over 140° are Eu–Se–Eu at 6.08 to 6.71 Å (157 to 165°), all opposed; and Eu–Se–Eu at 6.67 Å (160°), all parallel.", "This is the lowest state found from 53 collinear starts. The list's distances and energies, per Eu, are from rougher runs with fewer k-points, on the structure relaxed from parallel spins. With the full k-points, and relaxed only where that promised a gain, this state lies 2.4 meV per Eu below parallel spins. Relaxing this order promised next to no gain, so its structure is the one to which the parallel start relaxed. The list leaves out further states, from −1.7 up."]}}